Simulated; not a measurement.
{"formula": "ThOBr", "space_group": "R-3m", "property": "Bader charges", "method": {"name": "r²SCAN+rVV10, with Bader's analysis of the density", "program": "our DFT code", "known_error": "In our tests on over 100 crystals, our DFT code's and VASP's mean charges of an element differed by 0.01 e in the median, and by about 0.3 e at most, in perchlorates, where our DFT code's match a calculation with all the electrons."}, "notes": ["A Bader charge is not an oxidation state: in a salt it's usually smaller, and in an alloy it also counts how the atoms share the space.", "Our own script averages the atoms' charges, and gives any maximum of the density on a bond between two like atoms of a non-metal or metalloid to those atoms.", "The values leave out spin–orbit coupling."], "caution": "The crystal's structure or ground state is in some doubt; see the notes after the results.", "structure": {"cell": {"a": 4.048, "c": 29.998}, "sites": [["Th", "6c", 0, 0, 0.213], ["O", "6c", 0, 0, 0.1346], ["Br", "6c", 0, 0, 0.3852]], "relaxed_in": "r²SCAN+rVV10", "starting_structure": "a calculated one from the Alexandria database"}, "values": {"mean_charges_e": {"Th": 2.23, "O": -1.44, "Br": -0.71}, "mean_basin_volumes_Å3": {"Th": 21.3, "O": 12.3, "Br": 36.2}, "electrons_outside_the_atoms_per_formula_unit": 0.09}, "ground_state": {"method": "r²SCAN+rVV10", "program": "our DFT code", "energy_above_hull_meV_per_atom": 6, "magnetic_order": "none"}, "notes_on_the_results": {"notes": ["The density has maxima away from the nuclei, whose 0.09 electrons per formula unit belong to no atom.", "The remaining notes are on the crystal's structure and ground state.", "Learned potentials relaxed some other structures of this formula and put them higher, and DFT didn't calculate them, so one may still be lower.", "At its size, the gap in r²SCAN+rVV10 is typically 20 to 40% too narrow, by our tests, and can be under half the real one."]}, "run_times": {"this_property": ["Our DFT code, r²SCAN+rVV10 single point with Bader charges (6 atoms, 338 k-points): 18 s on 4 vCPUs (Intel Xeon)."]}}